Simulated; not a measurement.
{"formula": "SrSO4", "space_group": "Pnma", "property": "the elastic constants, and the bulk, shear and Young's moduli", "method": {"name": "small strains, starting from the crystal as relaxed in r²SCAN", "program": "our DFT code", "run_in": "r²SCAN", "as_run": ["Our DFT code strained the relaxed crystal, in r²SCAN."], "in_general": "The cell is strained slightly along each independent direction, its atoms are relaxed, and the elastic constants are read from the stresses, in the ground state's own method and magnetic order. The moduli are Hill's means for a dense polycrystal at 0 K. They say how a perfect crystal gives at first, and nothing of when it yields or breaks. Our DFT code, VASP or ABINIT gives the forces and stresses, and our own scripts fit the constants to them. Outside our DFT code they also relax the atoms, and they correct VASP's stress for its cutoff."}, "notes": ["Our DFT code strained the relaxed crystal, in r²SCAN."], "caution": "Some of these results are doubtful; see the notes after them.", "structure": {"cell": {"a": 8.361, "b": 5.353, "c": 6.884}, "sites": [["Sr", "4c", 0.1838, 0.25, 0.1572], ["S", "4c", 0.0629, 0.25, 0.6842], ["O", "4c", 0.1952, 0.25, 0.5421], ["O", "4c", 0.4057, 0.25, 0.9095], ["O", "8d", 0.0781, 0.0249, 0.8104]], "relaxed_in": "r²SCAN", "starting_structure": "a measured one from the Crystallography Open Database"}, "values": {"bulk_modulus_in_GPa": null, "shear_modulus_in_GPa": null, "Young's_modulus_in_GPa": null}, "notes_on_the_results": {"notes": ["Stiffness: a strain of about 1% moves atoms by up to 0.18 Å, too far for the stresses to be taken as linear in it, so there are no reliable elastic constants. The crystal is very soft along that motion, or unstable. Atoms of the site O2 move furthest, one of them roughly along [02−1], under the strain ε₁ = +1%, ε₄ = +1.5% (x along a and y in the plane of a and b).", "A linear fit to the stresses all the same gives, in GPa, C₁₁ = 112, C₁₂ = 50.2, C₁₃ = 50.3, C₂₂ = 98.7, C₂₃ = 37.3, C₃₃ = 126, C₄₄ = −2.5, C₅₅ = 42.3, C₆₆ = 25.8 (atoms relaxed under strains of about 1%, x along a and y in the plane of a and b). By those the crystal would be mechanically unstable. These numbers may be far off, and don't count as results."]}, "run_times": {"this_calculation": ["Our DFT code, r²SCAN relaxation in a fixed cell for the elastic constants, 6 runs (24 atoms, 72 k-points): from 57 s (6 steps) to 2.9 min (14 steps) on 16 vCPUs, summing to 8.7 min."]}}